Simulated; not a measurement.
{"formula": "Sc4AuAl3", "space_group": "P4/mmm", "property": "orbital make-up of the electronic states", "method": {"name": "r²SCAN, with Löwdin's projections of the states", "program": "our DFT code", "known_error": "In our tests on 61 crystals, our DFT code and VASP agreed within 0.05 eV on a centre and 1 point on a share nine times in ten, but another choice of orbitals often changes a share by 10 to 60% of itself, and typically moves a centre by 0.1 eV, or by 0.3 for an early metal's d and 0.7 for a metal's p."}, "notes": ["Our DFT code projects the states on free atoms' orbitals, made orthogonal by Löwdin's method, and our own script averages over energy, so counts and shares are approximate.", "A shell's centre is the mean energy of the middle 80% of its filled states, over all its element's atoms, and its marks are the means around their 10% and 90% points. Its count includes its share of the bonds, so a formally empty shell has one too.", "Energies are from the Fermi level, and states are counted down to −12 eV, or −17 for Sc 3d and Al 3p. A shell may have gaps between its marks, so its centre is a mean and needn't be a level. Weight in a distant band can pull a mark far out, and the centre too.", "Densities of states are of both spins, and are converged to about 5%, except beside narrow peaks and in dips. Those at the Fermi level are averaged over about 0.1 eV, so beside a steep edge they take in its tail.", "The rest of the states lies in shells that aren't named, such as most elements' outer s, or in no orbital, as between the atoms. Most metals' empty p shells aren't projected on, so their neighbours' counts and shares take in part of that weight.", "The d shell of Sc is wide enough to take in part of the neighbours' states, so its weight in the filled states and at the Fermi level can be too high.", "These states are calculated without spin–orbit coupling, which would split Au 5d."], "values": {"filled_shells": {"Sc 3d": {"electrons_per_atom": 1.9, "centre_eV": -2.09, "lower_mark_eV": -5.4, "upper_mark_eV": -0.4}, "Au 5d": {"electrons_per_atom": 9.6, "centre_eV": -5.37, "lower_mark_eV": -6.1, "upper_mark_eV": -4.3}, "Al 3p": {"electrons_per_atom": 2.4, "centre_eV": -2.77, "lower_mark_eV": -5.9, "upper_mark_eV": -1.0}}, "states_at_the_fermi_level_per_eV_per_atom": 0.56, "mean_states_per_eV_per_atom_in_ranges_from_the_fermi_level": {"−1.5 to 0 eV": 0.48, "−0.3 to 0 eV": 0.42, "0 to 0.3 eV": 0.83, "0 to 1.5 eV": 1.19}, "shares_at_the_fermi_level_percent": {"Sc 3d": 70, "Al 3p": 13, "Au 5d": 4, "the rest": 14}, "states_at_the_fermi_level_per_eV_per_atom_of_its_element": {"Sc 3d": 0.78, "Au 5d": 0.16, "Al 3p": 0.19}}, "structure": {"cell": {"a": 3.408, "c": 13.308}, "sites": [["Sc", "2g", 0, 0, 0.1232], ["Sc", "2g", 0, 0, 0.3757], ["Au", "1c", 0.5, 0.5, 0], ["Al", "1d", 0.5, 0.5, 0.5], ["Al", "2h", 0.5, 0.5, 0.2519]], "relaxed_in": "r²SCAN", "starting_structure": "a calculated one from the Alexandria database"}, "ground_state": {"method": "r²SCAN", "program": "our DFT code", "energy_above_hull_meV_per_atom": 30, "magnetic_order": "none"}, "notes_on_the_results": {"notes": ["Within 1.5 eV of the Fermi level the density of states, per eV and atom and averaged over about 0.1 eV, is highest (1.60) at +1.10 eV. Within 1.5 eV of the Fermi level it is lowest (0.37) at −0.30 eV."]}, "run_times": {"this_property": ["Our DFT code, r²SCAN single point with density of states (8 atoms, 300 k-points, 1,805-point k-mesh for the density of states): 33 s on 4 vCPUs (AMD EPYC)."]}}